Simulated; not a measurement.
{"material": "Si₀.₀₆₂₅Ge₀.₉₃₇₅/GaAs on GaAs(110)", "family": "junctions between semiconductors of different families", "design": {"substrate": "GaAs", "face": "110", "first": "Si0.0625Ge0.9375", "second": "GaAs"}, "junction": "Si₀.₀₆₂₅Ge₀.₉₃₇₅/GaAs on GaAs(110)", "substrate": "GaAs", "face": "110", "method": "VASP. Each layer is strained to the substrate's lattice and relaxed in r²SCAN+rVV10. Its band edges are HSE06's, plus the shift that spin–orbit coupling gives the valence edge in r²SCAN. A superlattice of the two, relaxed in r²SCAN, lines them up. An alloy's conduction edge is the centre of its lowest unfolded valley. Its valence edge comes from the centre of its cell's three top levels, split again by the standard three-band formula, with its parents' calculated splitting under this strain and the cell's own strength of spin–orbit coupling.", "check_against_measurements": {"summary": "Against 14 measured junctions between families, the barrier for holes missed by 0.38 eV on average and by up to 0.75. Ten have germanium or its tin alloy as one side, six of them from one laboratory, and all ten steps came out too large in size. Only two join a III–V to a II–VI, and both came out about 0.2 eV too small. The other two, with silicon and copper chloride, came out 0.6 eV too small, and silicon-rich layers were left out of these rules after that was seen. Ten were measured on (001), where the offset depends on the interface's make-up, and all were calculated on (110). Barriers for electrons missed by 0.34 on average, their changes were no better than predicting none, and the gaps weren't scored.", "properties": {"barrier for holes": {"bar": "missed, with values 0.38 eV off on average against a bar of 0.34, though its error in a change is 0.17 where predicting no change has 0.49", "least_change_taken_as_resolved": "0.65 eV"}}, "failed": {"barrier for electrons": "an error in a change of 0.34 eV, against a bar of 0.17 and 0.33 for predicting no change"}}, "limits": "The atoms are at rest and the interfaces abrupt. Each layer is taken as coherent and uniform, whether or not it could be grown so. This method's gaps are mostly too small, by up to about 0.3 eV in cubic III–V compounds, 0.5 in cubic II–VI ones and 0.9 in ZnO, so it can close a narrow gap that is really open. Real interfaces between families mix and dope each other, which is left out. Against the centre of the top levels in cells of 256 atoms, in r²SCAN without spin–orbit coupling, an alloy's valence edge was mostly within 0.04 eV, but up to 0.12 too low in alloys of very unlike anions, whose highest, partly localised level lay up to 0.18 above it. The small cell also mixes the valleys, so the conduction edge can lie 0.3 eV above the cell's lowest level, and is then uncertain by about 0.1.", "definition": "A barrier is the step in energy that a carrier meets in passing from the first layer into the second, as the mean of the superlattice's two interfaces. For electrons it is the second layer's conduction edge less the first's, and for holes the first layer's valence edge less the second's.", "barriers_eV": {"HSE06": {"electrons": 0.031, "holes": 0.563}, "HSE06 with spin–orbit coupling": {"electrons": 0.031, "holes": 0.537}}, "alignment_as_calculated": "of type I, with both carriers in the first layer, though its smaller barrier is near enough to zero for the method's error to change the type", "first_layer": {"material": "Si0.0625Ge0.9375", "cell": "one special quasirandom structure of 32 atoms", "unstrained_a_by_Vegards_law_A": 5.637, "mean_strain_in_plane_percent": 0.25, "strain_along_growth_axis_percent": -0.15, "mean_tensile_stress_in_plane_GPa": 0.5, "mean_bond_lengths_A": {"Ge–Ge": 2.449, "Si–Ge": 2.41}, "band_gap_eV": {"HSE06": 0.819, "HSE06 with spin–orbit coupling": 0.736}, "HSE06_valleys_above_conduction_edge_eV": {"L": [0.0, 0.0, 0.05, 0.04], "Δ": [0.2, 0.2, 0.21], "Γ": [0.21], "X": [0.38, 0.36, 0.35]}, "splitting_of_top_two_valence_bands_from_its_parents_under_this_strain_eV": 0.02, "small_cells_own_highest_level_above_the_valence_edge_eV": 0.003, "structure_before_relaxing": {"cell_A": [[7.992, 0.0, 0.0], [0.0, 11.302, 0.0], [0.0, 0.0, 7.96]], "symbols": ["Ge", "Si", "Ge", "Ge", "Ge", "Ge", "Ge", "Ge", "Ge", "Ge", "Ge", "Ge", "Ge", "Ge", "Ge", "Si", "Ge", "Ge", "Ge", "Ge", "Ge", "Ge", "Ge", "Ge", "Ge", "Ge", "Ge", "Ge", "Ge", "Ge", "Ge", "Ge"], "positions_A": [[0.0, 0.0, 0.995], [0.0, 1.413, 2.985], [1.998, 2.826, 2.985], [1.998, 4.238, 0.995], [0.0, 0.0, 4.975], [0.0, 1.413, 6.965], [1.998, 2.826, 6.965], [1.998, 4.238, 4.975], [0.0, 5.651, 0.995], [0.0, 7.064, 2.985], [1.998, 8.476, 2.985], [1.998, 9.889, 0.995], [0.0, 5.651, 4.975], [0.0, 7.064, 6.965], [1.998, 8.476, 6.965], [1.998, 9.889, 4.975], [3.996, 0.0, 0.995], [3.996, 1.413, 2.985], [5.994, 2.826, 2.985], [5.994, 4.238, 0.995], [3.996, 0.0, 4.975], [3.996, 1.413, 6.965], [5.994, 2.826, 6.965], [5.994, 4.238, 4.975], [3.996, 5.651, 0.995], [3.996, 7.064, 2.985], [5.994, 8.476, 2.985], [5.994, 9.889, 0.995], [3.996, 5.651, 4.975], [3.996, 7.064, 6.965], [5.994, 8.476, 6.965], [5.994, 9.889, 4.975]]}, "structure_after_relaxing": {"cell_A": [[7.992, 0.0, 0.0], [0.0, 11.302, 0.0], [0.0, 0.0, 7.96]], "symbols": ["Ge", "Si", "Ge", "Ge", "Ge", "Ge", "Ge", "Ge", "Ge", "Ge", "Ge", "Ge", "Ge", "Ge", "Ge", "Si", "Ge", "Ge", "Ge", "Ge", "Ge", "Ge", "Ge", "Ge", "Ge", "Ge", "Ge", "Ge", "Ge", "Ge", "Ge", "Ge"], "positions_A": [[0.001, 0.023, 1.023], [0.004, 1.408, 2.99], [1.97, 2.801, 2.985], [1.993, 4.233, 0.999], [0.028, -0.001, 4.948], [0.005, 1.408, 6.961], [1.997, 2.824, 6.965], [1.993, 4.233, 4.971], [0.005, 5.656, 0.995], [0.005, 7.072, 2.989], [1.998, 8.499, 3.012], [1.993, 9.898, 0.999], [-0.0, 5.65, 4.975], [0.005, 7.072, 6.961], [1.994, 8.505, 6.937], [1.994, 9.897, 4.97], [3.995, -0.002, 0.996], [3.991, 1.408, 2.989], [6.021, 2.794, 2.989], [5.998, 4.233, 0.999], [3.968, -0.025, 4.974], [3.991, 1.407, 6.96], [5.994, 2.817, 6.961], [5.998, 4.233, 4.971], [3.991, 5.649, 0.999], [3.991, 7.071, 2.989], [5.994, 8.475, 2.986], [5.999, 9.897, 0.999], [3.996, 5.643, 4.971], [3.991, 7.072, 6.961], [5.998, 8.481, 6.964], [5.998, 9.897, 4.971]]}}, "second_layer": {"material": "GaAs", "cell": "four atoms", "unstrained_a_by_Vegards_law_A": 5.651, "mean_strain_in_plane_percent": 0.0, "strain_along_growth_axis_percent": -0.0, "mean_tensile_stress_in_plane_GPa": -0.0, "mean_bond_lengths_A": {"Ga–As": 2.447}, "band_gap_eV": {"HSE06": 1.412, "HSE06 with spin–orbit coupling": 1.304}, "HSE06_valleys_above_conduction_edge_eV": {"Γ": [-0.0], "L": [0.35, 0.35, 0.35, 0.35], "Δ": [0.62, 0.62, 0.62], "X": [0.65, 0.65, 0.65]}, "r2SCAN_splitting_of_top_two_valence_bands_eV": 0.0, "structure_before_relaxing": {"cell_A": [[3.996, 0.0, 0.0], [0.0, 5.651, 0.0], [0.0, 0.0, 3.996]], "symbols": ["Ga", "As", "Ga", "As"], "positions_A": [[0.0, 0.0, 0.999], [0.0, 1.413, 2.997], [1.998, 2.826, 2.997], [1.998, 4.238, 0.999]]}, "structure_after_relaxing": {"cell_A": [[3.996, 0.0, 0.0], [0.0, 5.651, 0.0], [0.0, 0.0, 3.996]], "symbols": ["Ga", "As", "Ga", "As"], "positions_A": [[0.0, 0.0, 0.999], [0.0, 1.413, 2.997], [1.998, 2.826, 2.997], [1.998, 4.238, 0.999]]}}, "superlattice_before_relaxing": {"cell_A": [[7.992, 0.0, 0.0], [0.0, 11.302, 0.0], [0.0, 0.0, 31.903]], "symbols": ["Ge", "Si", "Ge", "Ge", "Ge", "Ge", "Ge", "Ge", "Ge", "Ge", "Ge", "Ge", "Ge", "Ge", "Ge", "Si", "Ge", "Ge", "Ge", "Ge", "Ge", "Ge", "Ge", "Ge", "Ge", "Ge", "Ge", "Ge", "Ge", "Ge", "Ge", "Ge", "Ge", "Si", "Ge", "Ge", "Ge", "Ge", "Ge", "Ge", "Ge", "Ge", "Ge", "Ge", "Ge", "Ge", "Ge", "Si", "Ge", "Ge", "Ge", "Ge", "Ge", "Ge", "Ge", "Ge", "Ge", "Ge", "Ge", "Ge", "Ge", "Ge", "Ge", "Ge", "Ga", "As", "Ga", "As", "Ga", "As", "Ga", "As", "Ga", "As", "Ga", "As", "Ga", "As", "Ga", "As", "Ga", "As", "Ga", "As", "Ga", "As", "Ga", "As", "Ga", "As", "Ga", "As", "Ga", "As", "Ga", "As", "Ga", "As", "Ga", "As", "Ga", "As", "Ga", "As", "Ga", "As", "Ga", "As", "Ga", "As", "Ga", "As", "Ga", "As", "Ga", "As", "Ga", "As", "Ga", "As", "Ga", "As", "Ga", "As", "Ga", "As", "Ga", "As"], "positions_A": [[0.001, 0.023, 1.023], [0.004, 1.408, 2.99], [1.97, 2.801, 2.985], [1.993, 4.233, 0.999], [0.028, 11.301, 4.948], [0.005, 1.408, 6.961], [1.997, 2.824, 6.965], [1.993, 4.233, 4.971], [0.005, 5.656, 0.995], [0.005, 7.072, 2.989], [1.998, 8.499, 3.012], [1.993, 9.898, 0.999], [7.992, 5.65, 4.975], [0.005, 7.072, 6.961], [1.994, 8.505, 6.937], [1.994, 9.897, 4.97], [3.995, 11.3, 0.996], [3.991, 1.408, 2.989], [6.021, 2.794, 2.989], [5.998, 4.233, 0.999], [3.968, 11.277, 4.974], [3.991, 1.407, 6.96], [5.994, 2.817, 6.961], [5.998, 4.233, 4.971], [3.991, 5.649, 0.999], [3.991, 7.071, 2.989], [5.994, 8.475, 2.986], [5.999, 9.897, 0.999], [3.996, 5.643, 4.971], [3.991, 7.072, 6.961], [5.998, 8.481, 6.964], [5.998, 9.897, 4.971], [0.001, 0.023, 8.983], [0.004, 1.408, 10.95], [1.97, 2.801, 10.945], [1.993, 4.233, 8.959], [0.028, 11.301, 12.908], [0.005, 1.408, 14.921], [1.997, 2.824, 14.925], [1.993, 4.233, 12.931], [0.005, 5.656, 8.955], [0.005, 7.072, 10.949], [1.998, 8.499, 10.972], [1.993, 9.898, 8.959], [7.992, 5.65, 12.935], [0.005, 7.072, 14.921], [1.994, 8.505, 14.897], [1.994, 9.897, 12.93], [3.995, 11.3, 8.955], [3.991, 1.408, 10.949], [6.021, 2.794, 10.949], [5.998, 4.233, 8.959], [3.968, 11.277, 12.934], [3.991, 1.407, 14.92], [5.994, 2.817, 14.921], [5.998, 4.233, 12.931], [3.991, 5.649, 8.959], [3.991, 7.071, 10.949], [5.994, 8.475, 10.945], [5.999, 9.897, 8.959], [3.996, 5.643, 12.931], [3.991, 7.072, 14.921], [5.998, 8.481, 14.924], [5.998, 9.897, 12.931], [0.0, 0.0, 16.919], [0.0, 1.413, 18.917], [1.998, 2.826, 18.917], [1.998, 4.238, 16.919], [0.0, 0.0, 20.915], [0.0, 1.413, 22.913], [1.998, 2.826, 22.913], [1.998, 4.238, 20.915], [0.0, 0.0, 24.91], [0.0, 1.413, 26.908], [1.998, 2.826, 26.908], [1.998, 4.238, 24.91], [0.0, 0.0, 28.906], [0.0, 1.413, 30.904], [1.998, 2.826, 30.904], [1.998, 4.238, 28.906], [0.0, 5.651, 16.919], [0.0, 7.064, 18.917], [1.998, 8.476, 18.917], [1.998, 9.889, 16.919], [0.0, 5.651, 20.915], [0.0, 7.064, 22.913], [1.998, 8.476, 22.913], [1.998, 9.889, 20.915], [0.0, 5.651, 24.91], [0.0, 7.064, 26.908], [1.998, 8.476, 26.908], [1.998, 9.889, 24.91], [0.0, 5.651, 28.906], [0.0, 7.064, 30.904], [1.998, 8.476, 30.904], [1.998, 9.889, 28.906], [3.996, 0.0, 16.919], [3.996, 1.413, 18.917], [5.994, 2.826, 18.917], [5.994, 4.238, 16.919], [3.996, 0.0, 20.915], [3.996, 1.413, 22.913], [5.994, 2.826, 22.913], [5.994, 4.238, 20.915], [3.996, 0.0, 24.91], [3.996, 1.413, 26.908], [5.994, 2.826, 26.908], [5.994, 4.238, 24.91], [3.996, 0.0, 28.906], [3.996, 1.413, 30.904], [5.994, 2.826, 30.904], [5.994, 4.238, 28.906], [3.996, 5.651, 16.919], [3.996, 7.064, 18.917], [5.994, 8.476, 18.917], [5.994, 9.889, 16.919], [3.996, 5.651, 20.915], [3.996, 7.064, 22.913], [5.994, 8.476, 22.913], [5.994, 9.889, 20.915], [3.996, 5.651, 24.91], [3.996, 7.064, 26.908], [5.994, 8.476, 26.908], [5.994, 9.889, 24.91], [3.996, 5.651, 28.906], [3.996, 7.064, 30.904], [5.994, 8.476, 30.904], [5.994, 9.889, 28.906]]}, "superlattice_after_relaxing": {"cell_A": [[7.992, 0.0, 0.0], [0.0, 11.302, 0.0], [0.0, 0.0, 31.903]], "symbols": ["Ge", "Si", "Ge", "Ge", "Ge", "Ge", "Ge", "Ge", "Ge", "Ge", "Ge", "Ge", "Ge", "Ge", "Ge", "Si", "Ge", "Ge", "Ge", "Ge", "Ge", "Ge", "Ge", "Ge", "Ge", "Ge", "Ge", "Ge", "Ge", "Ge", "Ge", "Ge", "Ge", "Si", "Ge", "Ge", "Ge", "Ge", "Ge", "Ge", "Ge", "Ge", "Ge", "Ge", "Ge", "Ge", "Ge", "Si", "Ge", "Ge", "Ge", "Ge", "Ge", "Ge", "Ge", "Ge", "Ge", "Ge", "Ge", "Ge", "Ge", "Ge", "Ge", "Ge", "Ga", "As", "Ga", "As", "Ga", "As", "Ga", "As", "Ga", "As", "Ga", "As", "Ga", "As", "Ga", "As", "Ga", "As", "Ga", "As", "Ga", "As", "Ga", "As", "Ga", "As", "Ga", "As", "Ga", "As", "Ga", "As", "Ga", "As", "Ga", "As", "Ga", "As", "Ga", "As", "Ga", "As", "Ga", "As", "Ga", "As", "Ga", "As", "Ga", "As", "Ga", "As", "Ga", "As", "Ga", "As", "Ga", "As", "Ga", "As", "Ga", "As", "Ga", "As"], "positions_A": [[0.001, 0.045, 1.054], [0.005, 1.488, 2.985], [1.969, 2.883, 2.988], [1.992, 4.257, 0.967], [0.029, 11.371, 4.939], [0.004, 1.477, 6.954], [1.997, 2.895, 6.974], [1.993, 4.303, 4.979], [0.003, 5.676, 1.026], [0.005, 7.156, 2.981], [1.998, 8.582, 3.026], [1.991, 9.921, 0.98], [7.991, 5.721, 4.966], [0.005, 7.143, 6.956], [1.994, 8.577, 6.948], [1.994, 9.969, 4.984], [3.995, 11.323, 1.02], [3.99, 1.489, 2.979], [6.022, 2.873, 2.997], [5.999, 4.258, 0.978], [3.968, 11.348, 4.965], [3.991, 1.477, 6.956], [5.995, 2.888, 6.97], [5.998, 4.302, 4.98], [3.993, 5.666, 1.036], [3.99, 7.154, 2.983], [5.993, 8.559, 2.99], [6.0, 9.924, 0.967], [3.996, 5.714, 4.963], [3.991, 7.142, 6.956], [5.999, 8.553, 6.974], [5.998, 9.968, 4.98], [0.001, 0.094, 8.977], [0.004, 1.48, 10.941], [1.969, 2.873, 10.959], [1.993, 4.303, 8.97], [0.029, 11.385, 12.897], [0.005, 1.43, 14.943], [1.997, 2.846, 14.903], [1.992, 4.315, 12.945], [0.005, 5.728, 8.952], [0.005, 7.143, 10.946], [1.998, 8.569, 10.984], [1.993, 9.968, 8.969], [7.991, 5.733, 12.936], [0.007, 7.099, 14.955], [1.995, 8.526, 14.859], [1.993, 9.982, 12.935], [3.995, 11.371, 8.954], [3.992, 1.48, 10.946], [6.022, 2.866, 10.962], [5.999, 4.304, 8.97], [3.967, 11.36, 12.934], [3.99, 1.432, 14.956], [5.994, 2.836, 14.893], [5.999, 4.314, 12.943], [3.991, 5.72, 8.955], [3.991, 7.142, 10.944], [5.993, 8.546, 10.961], [5.999, 9.968, 8.971], [3.996, 5.722, 12.926], [3.989, 7.1, 14.943], [5.996, 8.501, 14.895], [5.999, 9.982, 12.944], [0.001, -0.024, 16.893], [-0.001, 1.336, 18.927], [1.998, 2.744, 18.921], [1.999, 4.201, 16.946], [-0.0, -0.068, 20.922], [0.0, 1.345, 22.917], [1.998, 2.758, 22.906], [1.998, 4.17, 20.91], [-0.0, -0.067, 24.913], [0.0, 1.342, 26.915], [1.998, 2.755, 26.892], [1.998, 4.171, 24.899], [-0.0, -0.085, 28.908], [-0.001, 1.374, 30.889], [1.997, 2.804, 30.922], [1.999, 4.16, 28.885], [0.002, 5.633, 16.896], [-0.001, 6.984, 18.934], [1.998, 8.391, 18.912], [1.999, 9.848, 16.932], [0.0, 5.581, 20.926], [0.0, 6.998, 22.917], [1.998, 8.411, 22.903], [1.998, 9.821, 20.902], [0.0, 5.584, 24.91], [0.0, 6.995, 26.907], [1.998, 8.408, 26.894], [1.998, 9.823, 24.899], [-0.0, 5.568, 28.896], [-0.001, 7.021, 30.877], [1.995, 8.454, 30.937], [1.999, 9.807, 28.894], [3.995, -0.022, 16.903], [3.997, 1.337, 18.934], [5.994, 2.748, 18.916], [5.993, 4.201, 16.934], [3.996, -0.069, 20.925], [3.996, 1.346, 22.917], [5.994, 2.757, 22.905], [5.994, 4.17, 20.908], [3.996, -0.068, 24.91], [3.996, 1.343, 26.908], [5.994, 2.755, 26.892], [5.994, 4.171, 24.899], [3.996, -0.083, 28.899], [3.996, 1.374, 30.876], [5.994, 2.808, 30.927], [5.993, 4.16, 28.887], [3.994, 5.637, 16.891], [3.997, 6.985, 18.932], [5.994, 8.393, 18.921], [5.993, 9.848, 16.946], [3.996, 5.581, 20.925], [3.996, 6.998, 22.917], [5.994, 8.41, 22.905], [5.994, 9.822, 20.909], [3.996, 5.584, 24.911], [3.996, 6.996, 26.909], [5.994, 8.407, 26.891], [5.994, 9.823, 24.899], [3.996, 5.572, 28.902], [3.996, 7.02, 30.889], [5.996, 8.456, 30.929], [5.993, 9.807, 28.888]]}, "run_times": ["r²SCAN+rVV10 relaxation of a strained layer in VASP, 2 runs (4 to 32 atoms): 31 to 1,874 s each on 16 vCPUs (AMD EPYC, Intel Xeon).", "r²SCAN and HSE06 levels of a strained layer in VASP, 2 runs (4 to 32 atoms): 118 to 3,220 s each on 16 vCPUs (AMD EPYC, Intel Xeon).", "r²SCAN levels of a strained layer, without and with spin–orbit coupling, in VASP, 2 runs (4 to 32 atoms): 30 to 1,085 s each on 16 vCPUs (AMD EPYC).", "r²SCAN relaxation of the superlattice in VASP (128 atoms): 1,515 s on 60 vCPUs (AMD EPYC)."]}